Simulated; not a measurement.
{"formula": "CaAlSn2", "space_group": "I4/mmm", "property": "Bader charges", "method": {"name": "r²SCAN, with Bader's analysis of the density", "program": "our DFT code", "known_error": "In our tests on over 100 crystals, our DFT code's and VASP's mean charges of an element differed by 0.01 e in the median, and by about 0.3 e at most, in perchlorates, where our DFT code's match a calculation with all the electrons."}, "notes": ["Sites are numbered by element in the order of the structure's list, and are given only where an element's atoms differ by 0.05 e or more.", "A Bader charge is not an oxidation state: in a salt it's usually smaller, and in an alloy it also counts how the atoms share the space.", "Our own script averages the atoms' charges, and gives any maximum of the density on a bond between two like atoms of a non-metal or metalloid to those atoms.", "Electrons between the atoms, as in an electride, count as an atom's unless the density has a maximum there.", "The values leave out spin–orbit coupling."], "structure": {"cell": {"a": 4.297, "c": 22.77}, "sites": [["Ca", "4e", 0, 0, 0.1168], ["Al", "4d", 0, 0.5, 0.25], ["Sn", "4c", 0, 0.5, 0], ["Sn", "4e", 0, 0, 0.3298]], "relaxed_in": "r²SCAN", "starting_structure": "a calculated one from the Alexandria database"}, "values": {"mean_charges_e": {"Ca": 1.38, "Al": 0.85, "Sn": -1.11}, "charges_of_unlike_sites_e": {"Sn1": -0.57, "Sn2": -1.66}, "mean_basin_volumes_Å3": {"Ca": 15.4, "Al": 15.2, "Sn": 37.2}}, "ground_state": {"method": "r²SCAN", "program": "our DFT code", "energy_above_hull_meV_per_atom": 103, "magnetic_order": "none"}, "run_times": {"this_property": ["Our DFT code, r²SCAN single point with Bader charges (8 atoms, 512 k-points): 21 s on 4 vCPUs (AMD EPYC)."]}}